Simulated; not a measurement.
{"material": "In on BP(110)", "family": "semiconductors under one contact", "design": {"semiconductor": "BP", "face": "(110)", "contact": "In"}, "name": "In on BP(110)", "semiconductor": "BP", "semiconductor_face": "(110)", "contact": "In", "contact_structure": "body-centred tetragonal", "contact_space_group": "I4/mmm", "spin": "none, so any magnetic order is left out", "terminating_element": null, "segregated_element": null, "method": "Periodic cells of alternating semiconductor and contact, each with two interfaces and its own orientation of the contact, which takes the strain. The learned potential PET-MAD chose each cell's endings and arrangement. Our DFT code then relaxed all but the semiconductor's middle in r²SCAN (PAW, 480 eV). A barrier joins r²SCAN's Fermi level to the bulk's HSE06 band edges through the electrostatic potential in that middle, with spin–orbit coupling in the valence edge. It and the interface energy are means of the cell's two interfaces. The interface energy is against the bulk semiconductor and the strained contact, whose strain energy is the learned potential's, at the chemical potentials given, which are in the middle of any range that is left free, and against the pure element for any added atoms. That with no reservoir has each cell at the potentials that favour it least, of those that the two crystals allow. A relaxation has settled once its forces are under 0.12 eV/Å and the next step promises under 0.03 eV, or once they are under 0.35 eV/Å and two steps have gained under 0.03 eV.", "check_against_measurements": {"summary": "The calculated electron barriers were compared with 84 published values, for cleanly laid metals and a few silicides on 16 semiconductors, and their difference between two semiconductors under one contact was 0.42 eV off (root mean square), or 0.38 eV without two partly finished cases. Diamond, SiC, GaN and ZnO were then set aside, as their barriers had been 0.6 to 1.2 eV off in separate checks of changing the contact, and on the other eleven it was 0.30 eV off, against 0.58 eV for predicting none, with barriers that were 0.16 eV too low on average, and nearly 0.4 eV on ZnS, ZnTe and CdTe. The difference between two contacts on one III–V crystal was worse than predicting none, and so was that between two nitrides or other such compounds on Si or Ge. On Ge, counting a later comparison, six of the seven contacts that were calculated under 0.35 eV measure 0.49 to 0.60. The ordered alloys, InAs, GaSb, AlSb, AlP, BP, BAs, BeTe, CdSe, the polar faces of CdS, compound contacts on any of these but Si and Ge, hole barriers, interface energies and the effect of changing the face are unchecked.", "properties": {"electron barrier": {"bar": "missed, with an error in a change of 0.42 eV, against a bar of 0.40 and 1.50 for predicting no change, once two partly finished cases are counted", "least_change_taken_as_resolved": "0.45 eV"}}, "failed": {"a barrier's change between two contacts on one III–V crystal": "an error in a change of 0.22 eV, against a bar of 0.40 and 0.17 for predicting no change", "a barrier's change between two nitrides or other such compounds on Si or Ge": "an error in a change of 0.36 eV, against a bar of 0.40 and 0.26 for predicting no change"}}, "notes": ["every interface is clean and at 0 K; the search lets the outer 3 to 4 Å of each crystal mix, which for a reactive metal can take up most or all of the contact, as that may be only 11 Å thick", "the search is short and can miss the lowest arrangement, and the barriers have no image lowering or band bending", "the k-mesh is shifted to leave out the zone's centre, so states at a band's very edge aren't sampled; a negative barrier means that the Fermi level lies in the band, and its size is rough", "VASP supplied the band edges' small steps from the k-mesh to the true extrema, and the spin–orbit shift"], "caution": "Some of these results are doubtful; see the notes after them.", "electron_barrier_eV": 1.45, "hole_barrier_eV": 0.5, "hse06_band_gap_eV": 1.95, "interface_energy_J_per_m2": 1.37, "interface_energy_with_no_reservoir_J_per_m2": 1.39, "values_are": "means over the cells", "cells_without_a_result": 0, "barrier_standard_error_eV": 0.07, "barrier_standard_error_is": "from the 0.14 eV by which such a contact's cells usually scatter", "chemical_potentials_against_the_elements_eV": {"B": -0.48, "P": -0.48, "In": 0.0}, "cells": [{"contact_face": "(001)", "contact_strains_percent": [-1.2, -6.8], "area_angstrom2": 58.1, "formula": "B48In32P48", "electron_barrier_eV": 1.44, "hole_barrier_eV": 0.5, "interface_energy_J_per_m2": 1.24, "k_mesh": [4, 4, 1], "largest_force_eV_per_angstrom": 0.101, "relaxation_settled": true, "thickest_mixed_layer_angstrom": 0.0, "contact_atoms": 32, "contact_atoms_over_3.6_angstrom_from_the_semiconductors": 24, "structure_from_the_learned_potential": {"lattice_angstrom": [[6.409, 0.0, 0.0], [0.0, 9.064, 0.0], [-3.153, -0.057, 34.164]], "species": ["In", "In", "In", "In", "In", "In", "In", "In", "In", "In", "P", "P", "P", "P", "B", "B", "B", "B", "P", "P", "B", "B", "P", "P", "B", "B", "B", "P", "B", "P", "B", "P", "B", "P", "B", "P", "B", "P", "B", "P", "B", "P", "B", "P", "B", "P", "B", "P", "B", "P", "B", "P", "B", "P", "B", "P", "B", "P", "B", "P", "B", "P", "B", "P", "B", "P", "B", "P", "B", "P", "B", "P", "B", "P", "B", "P", "B", "P", "B", "P", "B", "P", "B", "P", "B", "P", "B", "P", "B", "P", "B", "B", "B", "B", "P", "P", "P", "P", "B", "B", "B", "B", "P", "P", "P", "P", "In", "In", "In", "In", "In", "In", "In", "In", "In", "In", "In", "In", "In", "In", "In", "In", "In", "In", "In", "In", "In", "In"], "cartesian_positions_angstrom": [[3.39, 6.085, -13.436], [0.186, 6.085, -13.436], [3.745, -0.123, -13.039], [0.541, -0.123, -13.04], [0.34, 3.052, -12.791], [3.544, 3.052, -12.791], [0.693, 5.398, -10.565], [3.898, 5.397, -10.566], [2.233, 0.794, -10.574], [5.438, 0.794, -10.574], [3.144, 7.935, -8.843], [6.347, 7.935, -8.842], [0.068, 3.401, -8.844], [3.274, 3.401, -8.843], [4.874, 2.304, -8.79], [1.669, 2.305, -8.79], [4.752, 6.828, -8.783], [1.548, 6.831, -8.783], [4.813, 1.138, -7.23], [1.609, 1.139, -7.23], [6.404, 0.005, -7.217], [3.198, 0.004, -7.216], [4.809, 5.664, -7.229], [1.604, 5.666, -7.229], [3.219, 4.533, -7.218], [0.016, 4.533, -7.219], [4.815, 6.798, -5.612], [3.202, 3.402, -5.615], [4.803, 2.267, -5.611], [3.213, 7.934, -5.614], [1.611, 6.8, -5.612], [-0.004, 3.402, -5.615], [1.598, 2.268, -5.611], [0.007, 7.934, -5.614], [0.0, 0.0, -4.006], [4.807, 5.665, -4.006], [0.0, 4.532, -4.006], [4.807, 1.133, -4.006], [3.205, 0.0, -4.006], [1.602, 5.665, -4.006], [3.205, 4.532, -4.006], [1.602, 1.133, -4.006], [1.602, 2.266, -2.403], [0.0, 7.931, -2.403], [1.602, 6.798, -2.403], [0.0, 3.399, -2.403], [4.807, 2.266, -2.403], [3.205, 7.931, -2.403], [4.807, 6.798, -2.403], [3.205, 3.399, -2.403], [3.205, 4.532, -0.801], [1.602, 1.133, -0.801], [3.205, 9.064, -0.801], [1.602, 5.665, -0.801], [6.409, 4.532, -0.801], [4.807, 1.133, -0.801], [6.409, 9.064, -0.801], [4.807, 5.665, -0.801], [4.807, 6.798, 0.801], [3.205, 3.399, 0.801], [4.807, 2.266, 0.801], [3.205, 7.931, 0.801], [1.602, 6.798, 0.801], [0.0, 3.399, 0.801], [1.602, 2.266, 0.801], [0.0, 7.931, 0.801], [0.0, 0.0, 2.403], [4.807, 5.665, 2.403], [0.0, 4.532, 2.403], [4.807, 1.133, 2.403], [3.205, 0.0, 2.403], [1.602, 5.665, 2.403], [3.205, 4.532, 2.403], [1.602, 1.133, 2.403], [1.602, 2.266, 4.006], [0.0, 7.931, 4.006], [1.602, 6.798, 4.006], [0.0, 3.399, 4.006], [4.807, 2.266, 4.006], [3.205, 7.931, 4.006], [4.807, 6.798, 4.006], [3.205, 3.399, 4.006], [3.203, 4.53, 5.611], [1.601, 1.134, 5.616], [3.204, -0.0, 5.612], [1.602, 5.665, 5.614], [-0.001, 4.53, 5.611], [4.806, 1.134, 5.615], [-0.001, -0.0, 5.611], [4.806, 5.665, 5.614], [1.601, 6.8, 7.216], [4.806, 6.8, 7.216], [1.602, 2.263, 7.224], [4.806, 2.262, 7.224], [3.201, 3.397, 7.228], [6.405, 3.397, 7.228], [6.406, 7.932, 7.227], [3.201, 7.932, 7.227], [3.214, 4.568, 8.777], [0.01, 4.568, 8.777], [3.213, 0.023, 8.786], [0.008, 0.024, 8.786], [4.804, 5.666, 8.834], [1.6, 5.665, 8.834], [1.597, 1.124, 8.852], [4.802, 1.124, 8.852], [3.833, 3.067, 10.549], [0.628, 3.067, 10.549], [3.783, 7.578, 10.583], [0.579, 7.578, 10.584], [2.236, 5.865, 12.725], [5.441, 5.865, 12.725], [5.043, -0.0, 13.048], [1.838, -0.0, 13.048], [5.215, 2.926, 13.236], [2.01, 2.926, 13.236], [3.553, 4.271, 15.789], [3.713, 1.195, 15.973], [3.626, 7.246, 15.175], [0.349, 4.271, 15.789], [0.508, 1.195, 15.973], [0.422, 7.246, 15.175], [2.034, 7.398, 17.934], [1.99, 4.297, 18.605], [2.031, 10.353, 18.82], [5.239, 7.398, 17.934], [5.194, 4.297, 18.605], [5.236, 10.353, 18.82]]}, "structure_relaxed_in_r2scan": {"lattice_angstrom": [[6.409, 0.0, 0.0], [0.0, 9.064, 0.0], [-3.163, -0.008, 33.959]], "species": ["In", "In", "In", "In", "In", "In", "In", "In", "In", "In", "P", "P", "P", "P", "B", "B", "B", "B", "P", "P", "B", "B", "P", "P", "B", "B", "B", "P", "B", "P", "B", "P", "B", "P", "B", "P", "B", "P", "B", "P", "B", "P", "B", "P", "B", "P", "B", "P", "B", "P", "B", "P", "B", "P", "B", "P", "B", "P", "B", "P", "B", "P", "B", "P", "B", "P", "B", "P", "B", "P", "B", "P", "B", "P", "B", "P", "B", "P", "B", "P", "B", "P", "B", "P", "B", "P", "B", "P", "B", "P", "B", "B", "B", "B", "P", "P", "P", "P", "B", "B", "B", "B", "P", "P", "P", "P", "In", "In", "In", "In", "In", "In", "In", "In", "In", "In", "In", "In", "In", "In", "In", "In", "In", "In", "In", "In", "In", "In"], "cartesian_positions_angstrom": [[3.478, 6.086, -13.389], [0.274, 6.087, -13.389], [3.642, -0.084, -13.017], [0.437, -0.084, -13.017], [0.306, 3.048, -12.783], [3.51, 3.048, -12.783], [0.71, 5.328, -10.543], [3.915, 5.328, -10.543], [2.33, 0.851, -10.556], [5.535, 0.851, -10.556], [3.133, 7.936, -8.861], [6.338, 7.937, -8.861], [0.063, 3.405, -8.828], [3.267, 3.405, -8.828], [4.868, 2.302, -8.794], [1.664, 2.302, -8.794], [4.742, 6.823, -8.815], [1.537, 6.823, -8.815], [4.812, 1.133, -7.228], [1.607, 1.132, -7.229], [6.4, -0.004, -7.22], [3.196, -0.003, -7.221], [4.801, 5.67, -7.228], [1.597, 5.67, -7.228], [3.213, 4.536, -7.207], [0.008, 4.537, -7.207], [4.811, 6.801, -5.614], [3.2, 3.4, -5.611], [4.802, 2.266, -5.612], [3.208, 7.934, -5.616], [1.607, 6.801, -5.614], [-0.004, 3.4, -5.612], [1.598, 2.266, -5.613], [0.004, 7.933, -5.616], [0.0, 0.0, -4.006], [4.807, 5.665, -4.006], [0.0, 4.532, -4.006], [4.807, 1.133, -4.006], [3.205, 0.0, -4.006], [1.602, 5.665, -4.006], [3.205, 4.532, -4.006], [1.602, 1.133, -4.006], [1.602, 2.266, -2.403], [0.0, 7.931, -2.403], [1.602, 6.798, -2.403], [0.0, 3.399, -2.403], [4.807, 2.266, -2.403], [3.205, 7.931, -2.403], [4.807, 6.798, -2.403], [3.205, 3.399, -2.403], [3.205, 4.532, -0.801], [1.602, 1.133, -0.801], [3.205, 9.064, -0.801], [1.602, 5.665, -0.801], [6.409, 4.532, -0.801], [4.807, 1.133, -0.801], [6.409, 9.064, -0.801], [4.807, 5.665, -0.801], [4.807, 6.798, 0.801], [3.205, 3.399, 0.801], [4.807, 2.266, 0.801], [3.205, 7.931, 0.801], [1.602, 6.798, 0.801], [0.0, 3.399, 0.801], [1.602, 2.266, 0.801], [0.0, 7.931, 0.801], [0.0, 0.0, 2.403], [4.807, 5.665, 2.403], [0.0, 4.532, 2.403], [4.807, 1.133, 2.403], [3.205, 0.0, 2.403], [1.602, 5.665, 2.403], [3.205, 4.532, 2.403], [1.602, 1.133, 2.403], [1.602, 2.266, 4.006], [0.0, 7.931, 4.006], [1.602, 6.798, 4.006], [0.0, 3.399, 4.006], [4.807, 2.266, 4.006], [3.205, 7.931, 4.006], [4.807, 6.798, 4.006], [3.205, 3.399, 4.006], [3.202, 4.533, 5.615], [1.601, 1.137, 5.617], [3.203, 0.004, 5.613], [1.6, 5.666, 5.616], [-0.002, 4.533, 5.615], [4.806, 1.137, 5.617], [-0.001, 0.004, 5.614], [4.805, 5.666, 5.616], [1.601, 6.803, 7.217], [4.806, 6.803, 7.216], [1.602, 2.266, 7.222], [4.806, 2.265, 7.223], [3.199, 3.399, 7.231], [6.404, 3.399, 7.231], [6.404, 7.935, 7.228], [3.199, 7.935, 7.228], [3.205, 4.562, 8.804], [-0.0, 4.562, 8.804], [3.21, 0.032, 8.804], [0.006, 0.032, 8.804], [4.794, 5.671, 8.84], [1.59, 5.671, 8.84], [1.595, 1.138, 8.859], [4.799, 1.138, 8.859], [3.934, 3.088, 10.554], [0.729, 3.088, 10.554], [3.87, 7.593, 10.569], [0.665, 7.593, 10.569], [2.133, 5.852, 12.704], [5.338, 5.852, 12.704], [5.1, -0.06, 13.09], [1.896, -0.061, 13.09], [5.176, 2.877, 13.239], [1.971, 2.877, 13.238], [3.474, 4.282, 15.716], [3.79, 1.227, 15.897], [3.594, 7.222, 15.175], [0.27, 4.282, 15.716], [0.585, 1.227, 15.897], [0.389, 7.222, 15.175], [2.037, 7.372, 17.921], [2.0, 4.294, 18.551], [2.028, 10.336, 18.667], [5.242, 7.372, 17.921], [5.204, 4.294, 18.551], [5.233, 10.336, 18.667]]}}, {"contact_face": "(112)", "contact_strains_percent": [-1.2, -5.5], "area_angstrom2": 43.6, "formula": "B36In25P37", "electron_barrier_eV": 1.48, "hole_barrier_eV": 0.46, "interface_energy_J_per_m2": 1.38, "rough_electron_barriers_at_the_semiconductors_upper_and_lower_faces_from_the_field_in_its_middle_eV": [1.41, 1.56], "k_mesh": [6, 4, 1], "largest_force_eV_per_angstrom": 0.068, "relaxation_settled": true, "thickest_mixed_layer_angstrom": 0.3, "contact_atoms": 25, "contact_atoms_over_3.6_angstrom_from_the_semiconductors": 18, "structure_from_the_learned_potential": {"lattice_angstrom": [[3.205, 4.532, 0.0], [-6.409, 4.532, 0.0], [0.261, 1.147, 35.624]], "species": ["In", "In", "In", "In", "P", "In", "In", "B", "P", "P", "B", "P", "B", "P", "B", "P", "B", "P", "B", "B", "P", "B", "P", "B", "P", "B", "P", "B", "P", "B", "P", "B", "P", "B", "P", "B", "P", "B", "P", "B", "P", "B", "P", "B", "P", "B", "P", "B", "P", "B", "P", "B", "P", "B", "P", "B", "P", "B", "P", "B", "P", "B", "P", "B", "P", "B", "P", "B", "B", "B", "P", "P", "P", "B", "B", "B", "P", "P", "P", "In", "In", "In", "In", "In", "In", "In", "In", "In", "In", "In", "In", "In", "In", "In", "In", "In", "In", "In"], "cartesian_positions_angstrom": [[-1.94, 2.65, -13.47], [2.034, 4.128, -13.289], [-4.755, 3.473, -12.517], [-0.354, 4.056, -11.368], [-1.697, 6.127, -10.756], [-4.094, 5.343, -10.531], [-0.893, 0.756, -10.471], [-1.596, 6.85, -8.898], [-3.196, 3.414, -8.842], [0.035, 3.349, -8.819], [-1.584, 2.31, -8.767], [-3.236, 7.944, -8.773], [-4.786, 6.79, -8.741], [-1.604, 5.668, -7.283], [0.006, 4.549, -7.243], [-1.603, 1.146, -7.215], [-3.19, 4.518, -7.213], [-4.796, 5.644, -7.198], [-0.004, 0.009, -7.181], [-1.595, 6.795, -5.637], [-3.197, 3.402, -5.61], [1.605, 2.264, -5.605], [-3.203, 7.928, -5.602], [-1.603, 2.272, -5.604], [0.001, 3.407, -5.624], [-3.205, 4.532, -4.006], [-1.602, 5.665, -4.006], [0.0, 0.0, -4.006], [-4.807, 5.665, -4.006], [0.0, 4.532, -4.006], [-1.602, 1.133, -4.006], [-1.602, 6.798, -2.403], [-3.205, 3.399, -2.403], [1.602, 2.266, -2.403], [-3.205, 7.931, -2.403], [-1.602, 2.266, -2.403], [0.0, 3.399, -2.403], [-3.205, 4.532, -0.801], [-1.602, 5.665, -0.801], [0.0, 0.0, -0.801], [-4.807, 5.665, -0.801], [0.0, 4.532, -0.801], [-1.602, 1.133, -0.801], [-1.602, 6.798, 0.801], [-3.205, 3.399, 0.801], [1.602, 2.266, 0.801], [-3.205, 7.931, 0.801], [-1.602, 2.266, 0.801], [0.0, 3.399, 0.801], [-3.205, 4.532, 2.403], [-1.602, 5.665, 2.403], [0.0, 0.0, 2.403], [-4.807, 5.665, 2.403], [0.0, 4.532, 2.403], [-1.602, 1.133, 2.403], [-1.602, 6.798, 4.006], [-3.205, 3.399, 4.006], [1.602, 2.266, 4.006], [-3.205, 7.931, 4.006], [-1.602, 2.266, 4.006], [0.0, 3.399, 4.006], [-3.207, 4.531, 5.609], [-1.605, 5.666, 5.612], [-0.002, -0.001, 5.614], [-4.81, 5.668, 5.618], [-0.002, 4.531, 5.612], [-1.604, 1.133, 5.616], [-1.611, 6.799, 7.212], [-1.609, 2.261, 7.221], [1.596, 2.266, 7.224], [-3.208, 3.394, 7.222], [-0.005, 3.397, 7.231], [-3.209, 7.932, 7.235], [-3.225, 4.572, 8.761], [-0.022, 4.564, 8.786], [-0.02, 0.025, 8.798], [-1.611, 5.663, 8.827], [-1.609, 1.128, 8.848], [-4.817, 5.666, 8.854], [-3.864, 3.112, 10.565], [-0.648, 3.076, 10.595], [-3.835, 7.567, 10.606], [-1.981, 5.488, 12.395], [-2.108, 1.526, 12.784], [1.086, 2.904, 13.269], [-4.788, 4.313, 13.303], [-2.829, 6.62, 15.191], [-0.717, 0.563, 15.4], [-1.61, 3.64, 15.028], [-4.28, 4.302, 16.786], [0.925, 2.793, 17.028], [-0.197, 5.854, 16.907], [-2.889, 6.685, 18.747], [-0.765, 0.65, 18.794], [-1.658, 3.674, 18.761], [-4.445, 4.374, 20.176], [1.072, 2.857, 20.795], [-0.184, 5.982, 20.47]]}, "structure_relaxed_in_r2scan": {"lattice_angstrom": [[3.205, 4.532, 0.0], [-6.409, 4.532, 0.0], [0.235, 1.333, 35.757]], "species": ["In", "In", "In", "In", "P", "In", "In", "B", "P", "P", "B", "P", "B", "P", "B", "P", "B", "P", "B", "B", "P", "B", "P", "B", "P", "B", "P", "B", "P", "B", "P", "B", "P", "B", "P", "B", "P", "B", "P", "B", "P", "B", "P", "B", "P", "B", "P", "B", "P", "B", "P", "B", "P", "B", "P", "B", "P", "B", "P", "B", "P", "B", "P", "B", "P", "B", "P", "B", "B", "B", "P", "P", "P", "B", "B", "B", "P", "P", "P", "In", "In", "In", "In", "In", "In", "In", "In", "In", "In", "In", "In", "In", "In", "In", "In", "In", "In", "In"], "cartesian_positions_angstrom": [[-1.981, 2.463, -13.107], [1.919, 3.753, -13.426], [-4.878, 3.528, -12.493], [-0.261, 4.187, -11.271], [-1.733, 6.151, -10.731], [-4.093, 5.338, -10.486], [-0.684, 0.791, -10.444], [-1.608, 6.853, -8.867], [-3.214, 3.408, -8.843], [0.039, 3.362, -8.806], [-1.585, 2.319, -8.774], [-3.24, 7.94, -8.758], [-4.793, 6.785, -8.741], [-1.61, 5.666, -7.268], [0.008, 4.56, -7.229], [-1.603, 1.148, -7.207], [-3.195, 4.516, -7.205], [-4.799, 5.643, -7.181], [-0.004, 0.01, -7.165], [-1.602, 6.794, -5.63], [-3.202, 3.398, -5.607], [1.604, 2.268, -5.598], [-3.204, 7.93, -5.596], [-1.604, 2.278, -5.602], [0.003, 3.408, -5.62], [-3.205, 4.532, -4.006], [-1.602, 5.665, -4.006], [0.0, 0.0, -4.006], [-4.807, 5.665, -4.006], [0.0, 4.532, -4.006], [-1.602, 1.133, -4.006], [-1.602, 6.798, -2.403], [-3.205, 3.399, -2.403], [1.602, 2.266, -2.403], [-3.205, 7.931, -2.403], [-1.602, 2.266, -2.403], [0.0, 3.399, -2.403], [-3.205, 4.532, -0.801], [-1.602, 5.665, -0.801], [0.0, 0.0, -0.801], [-4.807, 5.665, -0.801], [0.0, 4.532, -0.801], [-1.602, 1.133, -0.801], [-1.602, 6.798, 0.801], [-3.205, 3.399, 0.801], [1.602, 2.266, 0.801], [-3.205, 7.931, 0.801], [-1.602, 2.266, 0.801], [0.0, 3.399, 0.801], [-3.205, 4.532, 2.403], [-1.602, 5.665, 2.403], [0.0, 0.0, 2.403], [-4.807, 5.665, 2.403], [0.0, 4.532, 2.403], [-1.602, 1.133, 2.403], [-1.602, 6.798, 4.006], [-3.205, 3.399, 4.006], [1.602, 2.266, 4.006], [-3.205, 7.931, 4.006], [-1.602, 2.266, 4.006], [0.0, 3.399, 4.006], [-3.204, 4.532, 5.609], [-1.6, 5.666, 5.608], [0.0, 0.004, 5.609], [-4.804, 5.668, 5.609], [0.001, 4.535, 5.609], [-1.599, 1.136, 5.607], [-1.602, 6.795, 7.198], [-1.595, 2.269, 7.198], [1.608, 2.267, 7.199], [-3.202, 3.391, 7.217], [0.007, 3.398, 7.214], [-3.2, 7.928, 7.215], [-3.212, 4.542, 8.801], [-0.0, 4.552, 8.804], [0.001, 0.028, 8.798], [-1.598, 5.658, 8.826], [-1.59, 1.141, 8.832], [-4.793, 5.669, 8.833], [-4.284, 3.13, 10.502], [-1.007, 3.149, 10.521], [-4.253, 7.67, 10.505], [-1.462, 5.36, 12.68], [-1.722, 1.484, 12.856], [1.276, 2.712, 13.263], [-4.694, 4.257, 13.244], [-2.639, 6.611, 15.203], [-0.779, 0.365, 15.415], [-1.753, 3.501, 15.275], [-4.391, 4.487, 16.892], [0.863, 2.82, 17.136], [-0.248, 5.888, 17.066], [-2.92, 6.807, 18.795], [-0.786, 0.658, 18.765], [-1.717, 3.68, 18.828], [-4.409, 4.446, 20.311], [0.893, 2.821, 20.682], [-0.332, 5.998, 20.476]]}}, {"contact_face": "(112)", "contact_strains_percent": [-1.2, -5.5], "area_angstrom2": 29.0, "formula": "B24In16P24", "electron_barrier_eV": 1.41, "hole_barrier_eV": 0.54, "interface_energy_J_per_m2": 1.38, "k_mesh": [6, 6, 1], "largest_force_eV_per_angstrom": 0.063, "relaxation_settled": true, "thickest_mixed_layer_angstrom": 0.0, "contact_atoms": 16, "contact_atoms_over_3.6_angstrom_from_the_semiconductors": 12, "structure_from_the_learned_potential": {"lattice_angstrom": [[3.205, 4.532, 0.0], [-3.205, 4.532, 0.0], [1.017, 0.18, 34.077]], "species": ["In", "In", "In", "In", "P", "P", "B", "B", "P", "P", "B", "B", "B", "P", "B", "P", "B", "P", "B", "P", "B", "P", "B", "P", "B", "P", "B", "P", "B", "P", "B", "P", "B", "P", "B", "P", "B", "P", "B", "P", "B", "P", "B", "P", "B", "B", "P", "P", "B", "B", "P", "P", "In", "In", "In", "In", "In", "In", "In", "In", "In", "In", "In", "In"], "cartesian_positions_angstrom": [[0.103, 7.682, -12.616], [0.103, 3.15, -12.616], [0.915, 5.365, -10.614], [-2.29, 5.365, -10.614], [0.005, 7.935, -8.842], [0.005, 3.403, -8.842], [-1.607, 2.305, -8.782], [1.597, 2.305, -8.782], [-1.596, 5.668, -7.231], [1.608, 5.668, -7.232], [0.003, 4.536, -7.217], [0.003, 0.004, -7.218], [1.606, 2.268, -5.611], [0.004, 7.935, -5.615], [-1.599, 2.267, -5.611], [0.003, 3.402, -5.614], [0.0, 0.0, -4.006], [-1.602, 5.665, -4.006], [0.0, 4.532, -4.006], [1.602, 5.665, -4.006], [1.602, 2.266, -2.403], [0.0, 7.931, -2.403], [1.602, 6.798, -2.403], [0.0, 3.399, -2.403], [3.205, 4.532, -0.801], [-1.602, 5.665, -0.801], [0.0, 4.532, -0.801], [1.602, 5.665, -0.801], [1.602, 2.266, 0.801], [0.0, 7.931, 0.801], [-1.602, 2.266, 0.801], [0.0, 3.399, 0.801], [0.0, 0.0, 2.403], [-1.602, 5.665, 2.403], [0.0, 4.532, 2.403], [1.602, 5.665, 2.403], [1.602, 2.266, 4.006], [0.0, 7.931, 4.006], [1.602, 6.798, 4.006], [0.0, 3.399, 4.006], [-0.005, -0.003, 5.611], [-1.608, 5.664, 5.613], [-0.004, 4.531, 5.611], [1.598, 5.666, 5.615], [-1.61, 2.264, 7.221], [1.594, 2.263, 7.219], [-0.006, 7.928, 7.23], [-0.005, 3.395, 7.228], [-0.017, 0.031, 8.779], [-0.018, 4.562, 8.778], [1.597, 5.66, 8.844], [-1.607, 5.661, 8.844], [-0.496, 7.571, 10.612], [-0.496, 3.039, 10.612], [0.66, 5.537, 12.549], [-2.545, 5.537, 12.549], [-1.231, 7.834, 14.303], [-1.231, 3.302, 14.303], [0.113, 5.55, 16.129], [0.113, 1.018, 16.129], [1.547, 3.288, 17.883], [-1.657, 3.288, 17.883], [-0.296, 5.568, 19.683], [-0.296, 1.036, 19.683]]}, "structure_relaxed_in_r2scan": {"lattice_angstrom": [[3.205, 4.532, 0.0], [-3.205, 4.532, 0.0], [1.147, 0.075, 34.114]], "species": ["In", "In", "In", "In", "P", "P", "B", "B", "P", "P", "B", "B", "B", "P", "B", "P", "B", "P", "B", "P", "B", "P", "B", "P", "B", "P", "B", "P", "B", "P", "B", "P", "B", "P", "B", "P", "B", "P", "B", "P", "B", "P", "B", "P", "B", "B", "P", "P", "B", "B", "P", "P", "In", "In", "In", "In", "In", "In", "In", "In", "In", "In", "In", "In"], "cartesian_positions_angstrom": [[0.212, 7.748, -12.677], [0.212, 3.216, -12.677], [0.703, 5.383, -10.58], [-2.502, 5.383, -10.58], [0.018, 7.931, -8.831], [0.018, 3.399, -8.831], [-1.595, 2.297, -8.786], [1.61, 2.297, -8.786], [-1.59, 5.657, -7.226], [1.614, 5.658, -7.226], [0.008, 4.531, -7.205], [0.008, -0.001, -7.205], [1.608, 2.268, -5.612], [0.006, 7.93, -5.61], [-1.597, 2.268, -5.612], [0.005, 3.398, -5.61], [0.0, 0.0, -4.006], [-1.602, 5.665, -4.006], [0.0, 4.532, -4.006], [1.602, 5.665, -4.006], [1.602, 2.266, -2.403], [0.0, 7.931, -2.403], [1.602, 6.798, -2.403], [0.0, 3.399, -2.403], [3.205, 4.532, -0.801], [-1.602, 5.665, -0.801], [0.0, 4.532, -0.801], [1.602, 5.665, -0.801], [1.602, 2.266, 0.801], [0.0, 7.931, 0.801], [-1.602, 2.266, 0.801], [0.0, 3.399, 0.801], [0.0, 0.0, 2.403], [-1.602, 5.665, 2.403], [0.0, 4.532, 2.403], [1.602, 5.665, 2.403], [1.602, 2.266, 4.006], [0.0, 7.931, 4.006], [1.602, 6.798, 4.006], [0.0, 3.399, 4.006], [-0.005, 0.004, 5.609], [-1.607, 5.666, 5.612], [-0.005, 4.535, 5.61], [1.597, 5.666, 5.612], [-1.615, 2.269, 7.21], [1.59, 2.269, 7.21], [-0.008, 7.929, 7.221], [-0.008, 3.397, 7.222], [-0.025, 0.035, 8.782], [-0.025, 4.567, 8.783], [1.594, 5.665, 8.832], [-1.611, 5.665, 8.832], [-0.472, 7.548, 10.572], [-0.472, 3.016, 10.572], [0.658, 5.585, 12.577], [-2.547, 5.585, 12.577], [-1.282, 7.887, 14.327], [-1.282, 3.355, 14.326], [0.111, 5.552, 16.156], [0.111, 1.02, 16.156], [1.539, 3.277, 17.882], [-1.666, 3.277, 17.882], [-0.191, 5.566, 19.682], [-0.191, 1.034, 19.682]]}}, {"contact_face": "(211)", "contact_strains_percent": [5.8, -3.0], "area_angstrom2": 58.1, "formula": "B48In30P48", "electron_barrier_eV": 1.46, "hole_barrier_eV": 0.49, "interface_energy_J_per_m2": 1.46, "k_mesh": [6, 4, 1], "largest_force_eV_per_angstrom": 0.114, "relaxation_settled": true, "thickest_mixed_layer_angstrom": 0.0, "contact_atoms": 30, "contact_atoms_over_3.6_angstrom_from_the_semiconductors": 21, "structure_from_the_learned_potential": {"lattice_angstrom": [[-3.205, 4.532, 0.0], [-9.614, -4.532, 0.0], [0.428, -1.198, 33.397]], "species": ["In", "In", "In", "In", "In", "In", "In", "In", "In", "In", "P", "P", "P", "P", "B", "B", "B", "B", "P", "P", "P", "B", "P", "B", "B", "B", "B", "P", "B", "P", "B", "P", "B", "P", "B", "P", "B", "P", "B", "P", "B", "P", "B", "P", "B", "P", "B", "P", "B", "P", "B", "P", "B", "P", "B", "P", "B", "P", "B", "P", "B", "P", "B", "P", "B", "P", "B", "P", "B", "P", "B", "P", "B", "P", "B", "P", "B", "P", "B", "P", "B", "P", "B", "P", "B", "P", "B", "P", "B", "P", "B", "P", "B", "P", "B", "P", "B", "P", "B", "B", "P", "B", "B", "P", "P", "P", "In", "In", "In", "In", "In", "In", "In", "In", "In", "In", "In", "In", "In", "In", "In", "In", "In", "In", "In", "In"], "cartesian_positions_angstrom": [[-8.855, 1.001, -14.203], [-6.28, 2.32, -13.259], [-3.547, 4.018, -12.945], [-10.075, -1.428, -12.556], [-3.464, 0.855, -13.146], [-6.886, -1.267, -12.381], [-8.634, 0.836, -10.658], [-8.554, -3.747, -10.618], [-5.442, 0.849, -10.6], [-2.19, 0.774, -10.512], [-9.613, -1.128, -8.852], [-6.399, -1.13, -8.84], [-3.2, 3.405, -8.847], [-3.192, -1.131, -8.841], [-4.808, -2.226, -8.794], [-8.02, -2.223, -8.786], [-4.812, 2.294, -8.782], [-11.223, -2.229, -8.773], [-8.008, 1.135, -7.242], [-8.01, -3.396, -7.234], [-4.801, 1.135, -7.228], [-9.613, 0.004, -7.229], [-1.6, 1.137, -7.22], [-6.406, 0.005, -7.22], [-9.615, -4.528, -7.221], [-3.205, 0.003, -7.215], [-11.208, -2.263, -5.608], [-3.199, -1.13, -5.614], [-8.007, -2.267, -5.613], [-3.198, 3.404, -5.615], [-8.005, 2.264, -5.616], [-9.606, -1.125, -5.62], [-4.8, 2.266, -5.611], [-6.404, -1.13, -5.618], [-9.614, 0.0, -4.006], [-1.602, 1.133, -4.006], [-6.409, 0.0, -4.006], [-8.012, -3.399, -4.006], [-3.205, 0.0, -4.006], [-8.012, 1.133, -4.006], [-12.818, 0.0, -4.006], [-4.807, 1.133, -4.006], [-8.012, 2.266, -2.403], [-9.614, -1.133, -2.403], [-4.807, 2.266, -2.403], [-6.409, -1.133, -2.403], [-11.216, -2.266, -2.403], [-3.205, -1.133, -2.403], [-8.012, -2.266, -2.403], [-3.205, 3.399, -2.403], [-3.205, 0.0, -0.801], [-8.012, 1.133, -0.801], [-3.205, 4.532, -0.801], [-4.807, 1.133, -0.801], [-9.614, 0.0, -0.801], [-1.602, 1.133, -0.801], [-6.409, 0.0, -0.801], [-8.012, -3.399, -0.801], [-1.602, 2.266, 0.801], [-3.205, -1.133, 0.801], [-8.012, -2.266, 0.801], [-3.205, 3.399, 0.801], [-4.807, -2.266, 0.801], [-9.614, -1.133, 0.801], [-4.807, 2.266, 0.801], [-6.409, -1.133, 0.801], [-9.614, 0.0, 2.403], [-1.602, 1.133, 2.403], [-6.409, 0.0, 2.403], [-8.012, -3.399, 2.403], [-3.205, 0.0, 2.403], [-8.012, 1.133, 2.403], [-12.818, 0.0, 2.403], [-4.807, 1.133, 2.403], [-8.012, 2.266, 4.006], [-9.614, -1.133, 4.006], [-4.807, 2.266, 4.006], [-6.409, -1.133, 4.006], [-1.602, 2.266, 4.006], [-3.205, -1.133, 4.006], [-8.012, -2.266, 4.006], [-3.205, 3.399, 4.006], [-3.208, -0.0, 5.605], [-8.02, 1.126, 5.604], [-3.208, 4.531, 5.613], [-4.809, 1.134, 5.61], [-9.624, -0.007, 5.625], [-1.606, 1.138, 5.632], [-6.413, 0.0, 5.604], [-8.018, -3.396, 5.612], [-4.811, -2.263, 7.188], [-3.212, -1.148, 7.202], [-4.811, 2.263, 7.211], [-6.413, -1.135, 7.212], [-8.023, -2.264, 7.213], [-3.212, 3.407, 7.233], [-11.233, -2.263, 7.265], [-9.624, -1.137, 7.27], [-3.232, -0.015, 8.749], [-6.418, 0.032, 8.762], [-8.001, 1.146, 8.806], [-9.623, 0.069, 8.792], [-9.631, -4.497, 8.789], [-4.8, 1.119, 8.832], [-8.023, -3.384, 8.836], [-1.639, 1.072, 8.868], [-3.838, -1.489, 10.552], [-3.651, 3.007, 10.519], [-7.003, -1.469, 10.542], [-9.914, -0.647, 11.085], [-1.59, 1.276, 11.738], [-8.321, -3.19, 12.648], [-4.619, -3.831, 12.93], [-1.908, -1.88, 13.085], [-5.053, -0.536, 13.228], [-9.665, -1.379, 15.023], [-2.698, 1.282, 14.571], [-3.329, -1.476, 15.811], [-6.491, -2.625, 15.06], [0.115, -0.202, 15.07], [-4.262, 1.33, 17.273], [-7.197, 0.132, 16.347], [-10.955, -1.592, 17.908], [-1.138, -0.114, 17.901], [-5.134, -1.587, 18.304], [-7.926, -3.06, 17.742]]}, "structure_relaxed_in_r2scan": {"lattice_angstrom": [[-3.205, 4.532, 0.0], [-9.614, -4.532, 0.0], [0.875, -1.147, 34.196]], "species": ["In", "In", "In", "In", "In", "In", "In", "In", "In", "In", "P", "P", "P", "P", "B", "B", "B", "B", "P", "P", "P", "B", "P", "B", "B", "B", "B", "P", "B", "P", "B", "P", "B", "P", "B", "P", "B", "P", "B", "P", "B", "P", "B", "P", "B", "P", "B", "P", "B", "P", "B", "P", "B", "P", "B", "P", "B", "P", "B", "P", "B", "P", "B", "P", "B", "P", "B", "P", "B", "P", "B", "P", "B", "P", "B", "P", "B", "P", "B", "P", "B", "P", "B", "P", "B", "P", "B", "P", "B", "P", "B", "P", "B", "P", "B", "P", "B", "P", "B", "B", "P", "B", "B", "P", "P", "P", "In", "In", "In", "In", "In", "In", "In", "In", "In", "In", "In", "In", "In", "In", "In", "In", "In", "In", "In", "In"], "cartesian_positions_angstrom": [[-8.717, 1.32, -14.656], [-6.012, 1.97, -13.136], [-3.341, 4.432, -13.261], [-9.893, -1.023, -12.726], [-3.204, 0.424, -13.29], [-6.802, -1.369, -12.49], [-8.881, 0.873, -10.568], [-8.794, -3.755, -10.574], [-5.705, 0.809, -10.477], [-2.485, 0.871, -10.498], [-9.608, -1.126, -8.845], [-6.401, -1.143, -8.82], [-3.199, 3.41, -8.837], [-3.191, -1.134, -8.845], [-4.803, -2.244, -8.789], [-8.027, -2.246, -8.815], [-4.806, 2.283, -8.789], [-11.224, -2.228, -8.792], [-8.003, 1.127, -7.214], [-8.008, -3.4, -7.222], [-4.795, 1.13, -7.204], [-9.614, 0.0, -7.211], [-1.601, 1.142, -7.213], [-6.407, 0.001, -7.196], [-9.623, -4.521, -7.208], [-3.203, -0.003, -7.205], [-11.214, -2.258, -5.606], [-3.204, -1.131, -5.61], [-8.008, -2.262, -5.613], [-3.204, 3.407, -5.613], [-8.008, 2.268, -5.608], [-9.612, -1.128, -5.612], [-4.802, 2.273, -5.604], [-6.406, -1.131, -5.608], [-9.614, 0.0, -4.006], [-1.602, 1.133, -4.006], [-6.409, 0.0, -4.006], [-8.012, -3.399, -4.006], [-3.205, 0.0, -4.006], [-8.012, 1.133, -4.006], [-12.818, 0.0, -4.006], [-4.807, 1.133, -4.006], [-8.012, 2.266, -2.403], [-9.614, -1.133, -2.403], [-4.807, 2.266, -2.403], [-6.409, -1.133, -2.403], [-11.216, -2.266, -2.403], [-3.205, -1.133, -2.403], [-8.012, -2.266, -2.403], [-3.205, 3.399, -2.403], [-3.205, 0.0, -0.801], [-8.012, 1.133, -0.801], [-3.205, 4.532, -0.801], [-4.807, 1.133, -0.801], [-9.614, 0.0, -0.801], [-1.602, 1.133, -0.801], [-6.409, 0.0, -0.801], [-8.012, -3.399, -0.801], [-1.602, 2.266, 0.801], [-3.205, -1.133, 0.801], [-8.012, -2.266, 0.801], [-3.205, 3.399, 0.801], [-4.807, -2.266, 0.801], [-9.614, -1.133, 0.801], [-4.807, 2.266, 0.801], [-6.409, -1.133, 0.801], [-9.614, 0.0, 2.403], [-1.602, 1.133, 2.403], [-6.409, 0.0, 2.403], [-8.012, -3.399, 2.403], [-3.205, 0.0, 2.403], [-8.012, 1.133, 2.403], [-12.818, 0.0, 2.403], [-4.807, 1.133, 2.403], [-8.012, 2.266, 4.006], [-9.614, -1.133, 4.006], [-4.807, 2.266, 4.006], [-6.409, -1.133, 4.006], [-1.602, 2.266, 4.006], [-3.205, -1.133, 4.006], [-8.012, -2.266, 4.006], [-3.205, 3.399, 4.006], [-3.2, 0.006, 5.601], [-8.015, 1.126, 5.608], [-3.211, 4.541, 5.608], [-4.802, 1.138, 5.608], [-9.621, -0.001, 5.613], [-1.606, 1.146, 5.626], [-6.404, 0.006, 5.603], [-8.018, -3.397, 5.609], [-4.814, -2.254, 7.186], [-3.208, -1.142, 7.19], [-4.81, 2.276, 7.197], [-6.41, -1.125, 7.209], [-8.015, -2.259, 7.199], [-3.21, 3.418, 7.213], [-11.231, -2.242, 7.243], [-9.611, -1.135, 7.233], [-3.224, -0.003, 8.754], [-6.414, 0.04, 8.782], [-7.995, 1.154, 8.817], [-9.609, 0.053, 8.78], [-9.637, -4.478, 8.801], [-4.79, 1.126, 8.815], [-8.007, -3.39, 8.823], [-1.638, 1.107, 8.85], [-3.912, -1.444, 10.518], [-3.703, 2.993, 10.471], [-7.072, -1.485, 10.518], [-10.017, -0.885, 10.902], [-1.668, 1.221, 11.943], [-8.277, -3.394, 12.623], [-4.89, -4.101, 13.035], [-1.961, -2.164, 13.01], [-5.139, -0.722, 13.164], [-9.674, -1.199, 15.415], [-2.724, 0.936, 14.707], [-3.585, -1.72, 15.885], [-6.653, -2.507, 15.097], [0.105, -0.458, 15.133], [-3.977, 1.38, 17.459], [-6.754, -0.023, 16.755], [-10.21, -1.855, 18.575], [-1.15, -0.237, 18.069], [-4.758, -1.309, 18.883], [-7.383, -3.375, 17.938]]}}], "notes_on_the_results": {"notes": ["the search could add or remove atoms at the chemical potentials given, as if from a reservoir, and the interface energy includes what that gained; had the two crystals been their only source, with pure elements left over, the same cells would give 1.39 J/m², or less if those elements reacted in turn", "in cells 1 and 4 the thin contact has sheared, changed its structure or lost its order, as most atoms in its middle have left its crystal's sites, and the interface energy includes what that gained", "the learned potential has this contact's own cell up to 4% from r²SCAN's, so its choice of cells, and the strain energy that the interface energy rests on, are less sure"]}, "run_times": ["structure search with the learned potential PET-MAD, 5 runs (64 to 162 atoms): 255 to 948 s each on 16 vCPUs (AMD EPYC, Intel Xeon).", "r²SCAN relaxation in our DFT code, 4 runs (64 to 128 atoms): 44 to 181 s each on 16 vCPUs (AMD EPYC, Intel Xeon).", "r²SCAN single point in our DFT code (128 atoms): 195 s on 16 vCPUs (AMD EPYC).", "r²SCAN single point in our DFT code, 3 runs (64 to 126 atoms): 43 to 387 s each on 16 vCPUs (Intel Xeon)."]}